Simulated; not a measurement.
{"formula": "Ba2Cu2USe5", "space_group": "C2/m", "property": "Bader charges", "method": {"name": "r²SCAN+rVV10, with Bader's analysis of the density", "program": "our DFT code", "known_error": "In our tests on over 100 crystals, our DFT code's and VASP's mean charges of an element differed by 0.01 e in the median, and by about 0.3 e at most, in perchlorates, where our DFT code's match a calculation with all the electrons."}, "notes": ["Sites are numbered by element in the order of the structure's list, and are given only where an element's atoms differ by 0.05 e or more.", "A Bader charge is not an oxidation state: in a salt it's usually smaller, and in an alloy it also counts how the atoms share the space.", "Our own script averages the atoms' charges, and gives any maximum of the density on a bond between two like atoms of a non-metal or metalloid to those atoms.", "The values leave out spin–orbit coupling.", "The remaining notes are on the crystal's structure and ground state.", "A partly filled 5f shell has several states in r²SCAN, and a calculation can end in one that is up to 0.1 eV per atom above the lowest, with another gap and another ranking of the magnetic orders.", "The ground state's moments on uranium are the spins alone, without the orbital moments that spin–orbit coupling brings. The real moments on uranium, and their order, may be quite different, or they may vanish.", "r²SCAN puts the filled 5f levels of uranium too high and the empty ones too low, so the real gap may be much wider than r²SCAN's.", "r²SCAN+rVV10 can choose the wrong magnetic order, or give one to a crystal that really has none."], "caution": "The crystal's structure or ground state is in some doubt; see the notes after the results.", "values": {"mean_charges_e": {"Ba": 1.44, "Cu": 0.35, "U": 1.91, "Se": -1.1}, "charges_of_unlike_sites_e": {"Se1": -1.16, "Se2": -1.04, "Se3": -1.12}, "mean_basin_volumes_Å3": {"Ba": 26.6, "Cu": 14.4, "U": 20.5, "Se": 31.1}}, "structure": {"cell": {"a": 14.038, "b": 4.226, "c": 9.679, "beta": 115.99}, "sites": [["Ba", "4i", 0.1753, 0, 0.7003], ["Cu", "4i", 0.4478, 0, 0.708], ["U", "2a", 0, 0, 0], ["Se", "2d", 0, 0.5, 0.5], ["Se", "4i", 0.1474, 0, 0.3107], ["Se", "4i", 0.3833, 0, 0.0624]], "relaxed_in": "r²SCAN+rVV10", "starting_structure": "a calculated one from the Materials Project"}, "ground_state": {"method": "r²SCAN+rVV10", "program": "our DFT code", "energy_above_hull_meV_per_atom": 0, "magnetic_order": "ferromagnetic", "kind_of_order_is_decided_in_this_method": false}, "notes_on_the_results": {"notes": ["The remaining notes are on the crystal's structure and ground state.", "The magnetic order is undecided, since the states that were compared may fill their orbitals differently."]}, "run_times": {"this_property": ["Our DFT code, r²SCAN+rVV10 single point with Bader charges (10 atoms, 144 k-points, spin-polarised): 3.8 min on 16 vCPUs (AMD EPYC)."]}}